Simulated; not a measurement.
{"material": "amorphous Si₂Ta₂O₉ on InGaP₂", "family": "amorphous insulators on silicon, germanium and other cubic channels", "design": {"channel": "InGaP2", "host": "Ta", "guest": "Si", "share": 0.5, "nitrogen": 0}, "what": "one cell of amorphous Si₂Ta₂O₉", "formula": "Ta16O72Si16", "method": "Quenched from the melt with the learned potential PET-MAD, which also gave the vibrations, and relaxed with its cell in r²SCAN (our DFT code). The gap with vibrations is from one snapshot, so its difference from the gap at rest is noisy. A gap is at Γ. It passes over one filled level for every 20 anions, and up to as many empty ones that are spread over fewer than ten atoms. The optical permittivity is from r²SCAN in VASP.", "check_against_measurements": {"summary": "This method failed its check, against internal photoemission from one group on 12 channels and photoemission from seven groups on silicon. Between channels, a change in the insulator's conduction edge over the channel's valence edge was 0.68 eV off (root mean square), where 0.5 was allowed and predicting no change gives 0.70. A change of insulator was 0.69 eV off for electrons, against 0.64, and 0.87 for holes, against 0.92. Without silica, both were about twice as far off as predicting no change. Against internal photoemission, the conduction edges of insulators other than silica lay 0.5 eV too low on silicon, on average, and 0.5 eV too high on germanium. Barriers for holes were 0.7 eV too high on average, and Al₂O₃'s and HfO₂'s on silicon 0.9 to 2.3 eV too high. Nine of the alloy channels weren't compared, SiGe among them. The channel's gap, which the barrier for electrons subtracts, is unchecked, as are the density, the permittivity and the bonds.", "properties": {}}, "caveats": ["By our own rule, a cell is partly crystallised if its cations' strongest Bragg peak is over half a perfect crystal's. Glassy ones have 0.15 to 0.4 of it, and some lie between.", "The hybrid's gaps of these glasses can miss those of real films by about 2 eV either way. Silica's is 9.9 eV against a measured 8.9 (Afanas'ev and Stesmans, 2000)."], "quench_ps": 13.8, "partly_crystallised": false, "density_g_cm3": 4.654, "optical_permittivity_zz": 2.95, "gap_ev": {"r2scan": 4.39, "hse06": 5.497, "dielectric_dependent_pbe0": 7.126, "dielectric_dependent_pbe0_with_vibrations": 6.764}, "cations": {"Si": {"anions_around": 4.0, "median_bond_angstrom": 1.624}, "Ta": {"anions_around": 5.5, "median_bond_angstrom": 1.935}}, "largest_force_left_ev_angstrom": 0.045, "structure_from_learned_potential": {"lattice_angstrom": [[11.727, 0.0, 0.0], [0.0, 11.727, 0.0], [0.0, 0.0, 11.727]], "sites_fractional": [["O", 0.1274, 0.7604, 0.0421], ["Si", 0.8528, 0.1553, 0.3335], ["Ta", 0.35, 0.4772, 0.7973], ["Si", 0.9531, 0.4456, 0.0102], ["O", 0.9745, 0.8276, 0.9005], ["O", 0.891, 0.394, 0.5431], ["O", 0.1639, 0.1061, 0.4597], ["Si", 0.8176, 0.0073, 0.135], ["Si", 0.131, 0.0878, 0.7399], ["O", 0.2226, 0.3611, 0.1192], ["O", 0.2455, 0.5401, 0.6895], ["O", 0.6367, 0.4257, 0.4932], ["Si", 0.8082, 0.0754, 0.8753], ["Ta", 0.2287, 0.2646, 0.9925], ["O", 0.5067, 0.7898, 0.9344], ["O", 0.6938, 0.8761, 0.3345], ["O", 0.8871, 0.7748, 0.3594], ["O", 0.4798, 0.9987, 0.9832], ["Ta", 0.1393, 0.6556, 0.6437], ["O", 0.0225, 0.3345, 0.9595], ["Ta", 0.5643, 0.9377, 0.8559], ["Si", 0.7857, 0.7982, 0.2662], ["O", 0.4577, 0.6285, 0.7708], ["O", 0.3622, 0.4761, 0.313], ["O", 0.2519, 0.7153, 0.5463], ["O", 0.8714, 0.9922, 0.7871], ["O", 0.9964, 0.6625, 0.2066], ["O", 0.8412, 0.0432, 0.007], ["O", 0.9914, 0.9442, 0.4931], ["Si", 0.7782, 0.5431, 0.835], ["O", 0.8355, 0.8709, 0.1592], ["O", 0.8581, 0.6263, 0.506], ["Ta", 0.5197, 0.6343, 0.947], ["O", 0.5606, 0.6114, 0.1035], ["O", 0.8453, 0.4662, 0.9287], ["O", 0.261, 0.1162, 0.7008], ["O", 0.2018, 0.5901, 0.1579], ["Si", 0.3636, 0.031, 0.6564], ["O", 0.3043, 0.9063, 0.6362], ["O", 0.3331, 0.1845, 0.3399], ["O", 0.2992, 0.8956, 0.4082], ["O", 0.0383, 0.1054, 0.6389], ["Ta", 0.8488, 0.8264, 0.7967], ["O", 0.4475, 0.57, 0.5441], ["O", 0.4599, 0.7891, 0.5232], ["O", 0.8412, 0.66, 0.8072], ["Si", 0.0354, 0.0758, 0.5037], ["O", 0.7662, 0.4695, 0.7179], ["O", 0.3926, 0.5375, 0.9507], ["Si", 0.3276, 0.8273, 0.5244], ["O", 0.5682, 0.8289, 0.7243], ["O", 0.9183, 0.4084, 0.1375], ["Ta", 0.481, 0.4649, 0.4423], ["O", 0.2527, 0.3608, 0.8654], ["O", 0.8056, 0.8343, 0.6312], ["O", 0.343, 0.0027, 0.1993], ["O", 0.7045, 0.457, 0.1886], ["O", 0.739, 0.0934, 0.384], ["O", 0.4612, 0.0188, 0.7527], ["Si", 0.0882, 0.647, 0.103], ["O", 0.1242, 0.9641, 0.7952], ["O", 0.1824, 0.1156, 0.037], ["O", 0.0961, 0.1818, 0.8373], ["O", 0.6531, 0.5694, 0.8869], ["O", 0.1063, 0.5263, 0.3511], ["Ta", 0.2221, 0.4602, 0.2505], ["Ta", 0.9246, 0.8012, 0.5323], ["Ta", 0.9743, 0.6137, 0.3608], ["Ta", 0.2357, 0.2603, 0.4566], ["O", 0.0406, 0.5289, 0.6234], ["O", 0.1785, 0.7219, 0.7947], ["Si", 0.0126, 0.3941, 0.6116], ["O", 0.7181, 0.8527, 0.8801], ["O", 0.6634, 0.6315, 0.604], ["Si", 0.6601, 0.0078, 0.3094], ["O", 0.8622, 0.203, 0.8576], ["Si", 0.8237, 0.4071, 0.2376], ["O", 0.4528, 0.393, 0.7327], ["O", 0.3984, 0.0727, 0.5285], ["O", 0.8643, 0.4946, 0.3362], ["Si", 0.9837, 0.2642, 0.8435], ["O", 0.1211, 0.3249, 0.559], ["O", 0.0348, 0.5555, 0.0128], ["Ta", 0.528, 0.7002, 0.6431], ["O", 0.3711, 0.3465, 0.4904], ["O", 0.817, 0.2815, 0.2915], ["O", 0.5617, 0.5568, 0.3274], ["O", 0.1668, 0.3262, 0.3348], ["O", 0.8965, 0.0809, 0.2239], ["O", 0.671, 0.0648, 0.8578], ["Ta", 0.3739, 0.0353, 0.3635], ["O", 0.5291, 0.0246, 0.3389], ["O", 0.372, 0.2006, 0.0054], ["O", 0.948, 0.1568, 0.4328], ["Ta", 0.7649, 0.5008, 0.5607], ["Ta", 0.1356, 0.8359, 0.8954], ["Si", 0.6357, 0.5766, 0.214], ["O", 0.9839, 0.3484, 0.7378], ["O", 0.2649, 0.9149, 0.9651], ["O", 0.6859, 0.0334, 0.1751], ["O", 0.0073, 0.7685, 0.67], ["O", 0.0541, 0.7006, 0.4777], ["O", 0.7299, 0.6785, 0.2299], ["Ta", 0.3336, 0.0355, 0.0445]]}, "structure_after_r2scan": {"lattice_angstrom": [[11.605, -0.136, 0.054], [-0.136, 11.847, -0.002], [0.054, -0.002, 11.67]], "sites_fractional": [["O", 0.1314, 0.7573, 0.0391], ["Si", 0.8519, 0.1583, 0.3345], ["Ta", 0.3491, 0.4792, 0.7957], ["Si", 0.9506, 0.4446, 0.01], ["O", 0.9712, 0.8245, 0.9036], ["O", 0.8882, 0.3931, 0.5432], ["O", 0.1649, 0.1077, 0.4598], ["Si", 0.825, 0.0086, 0.1357], ["Si", 0.1299, 0.0873, 0.7412], ["O", 0.2218, 0.3595, 0.1138], ["O", 0.2439, 0.5405, 0.6892], ["O", 0.6344, 0.4274, 0.4922], ["Si", 0.8116, 0.0703, 0.8757], ["Ta", 0.222, 0.2627, 0.9876], ["O", 0.5002, 0.79, 0.9378], ["O", 0.6967, 0.8736, 0.3334], ["O", 0.8911, 0.7736, 0.3598], ["O", 0.4766, 0.999, 0.9879], ["Ta", 0.1408, 0.6555, 0.6429], ["O", 0.018, 0.3333, 0.9599], ["Ta", 0.5607, 0.9353, 0.8609], ["Si", 0.7917, 0.7993, 0.2656], ["O", 0.4557, 0.6316, 0.7706], ["O", 0.3648, 0.4752, 0.3079], ["O", 0.2571, 0.7139, 0.5458], ["O", 0.8716, 0.987, 0.786], ["O", 0.9999, 0.6608, 0.2054], ["O", 0.8509, 0.0419, 0.0063], ["O", 0.9913, 0.9461, 0.4943], ["Si", 0.7752, 0.541, 0.8361], ["O", 0.8469, 0.8752, 0.1619], ["O", 0.8602, 0.627, 0.5082], ["Ta", 0.5174, 0.6355, 0.9489], ["O", 0.5615, 0.6135, 0.1045], ["O", 0.8415, 0.4654, 0.9301], ["O", 0.2629, 0.1131, 0.7029], ["O", 0.2056, 0.5873, 0.1533], ["Si", 0.3653, 0.0287, 0.6588], ["O", 0.3047, 0.9043, 0.6386], ["O", 0.3405, 0.1871, 0.3453], ["O", 0.2972, 0.8968, 0.4107], ["O", 0.0379, 0.1081, 0.6405], ["Ta", 0.8451, 0.8229, 0.7991], ["O", 0.4459, 0.5745, 0.5428], ["O", 0.4648, 0.7942, 0.5224], ["O", 0.8406, 0.6577, 0.8075], ["Si", 0.0339, 0.0776, 0.5047], ["O", 0.7637, 0.4677, 0.7187], ["O", 0.3902, 0.5367, 0.9517], ["Si", 0.3309, 0.8287, 0.5249], ["O", 0.569, 0.8294, 0.7264], ["O", 0.9163, 0.4097, 0.1392], ["Ta", 0.4809, 0.4697, 0.4417], ["O", 0.2488, 0.3626, 0.8628], ["O", 0.8056, 0.8295, 0.6321], ["O", 0.3341, 0.0089, 0.2016], ["O", 0.7019, 0.4585, 0.1915], ["O", 0.7371, 0.0913, 0.3824], ["O", 0.4615, 0.0166, 0.7567], ["Si", 0.0919, 0.6437, 0.1004], ["O", 0.1183, 0.9644, 0.7948], ["O", 0.1751, 0.1162, 0.0406], ["O", 0.0977, 0.1836, 0.8385], ["O", 0.6491, 0.568, 0.8874], ["O", 0.1063, 0.5231, 0.3474], ["Ta", 0.2236, 0.4581, 0.2457], ["Ta", 0.9271, 0.8004, 0.5331], ["Ta", 0.9776, 0.6136, 0.3606], ["Ta", 0.2349, 0.2634, 0.4539], ["O", 0.0387, 0.5295, 0.6215], ["O", 0.1802, 0.723, 0.7933], ["Si", 0.0109, 0.3952, 0.6102], ["O", 0.7161, 0.8479, 0.886], ["O", 0.6638, 0.6305, 0.6069], ["Si", 0.6608, 0.0027, 0.3072], ["O", 0.8624, 0.1982, 0.8528], ["Si", 0.8206, 0.4083, 0.2409], ["O", 0.4528, 0.3979, 0.7306], ["O", 0.4038, 0.0696, 0.531], ["O", 0.8611, 0.496, 0.34], ["Si", 0.9837, 0.2639, 0.8421], ["O", 0.1185, 0.3274, 0.5556], ["O", 0.0357, 0.5534, 0.0098], ["Ta", 0.5292, 0.7024, 0.6418], ["O", 0.3696, 0.3514, 0.4916], ["O", 0.8141, 0.2832, 0.295], ["O", 0.564, 0.5652, 0.3294], ["O", 0.1668, 0.3234, 0.3298], ["O", 0.8999, 0.0889, 0.2233], ["O", 0.6728, 0.0586, 0.8634], ["Ta", 0.3729, 0.0369, 0.3658], ["O", 0.5276, 0.0166, 0.3345], ["O", 0.3664, 0.1992, 0.9953], ["O", 0.9468, 0.1576, 0.435], ["Ta", 0.7646, 0.5011, 0.5611], ["Ta", 0.1335, 0.8354, 0.8936], ["Si", 0.6383, 0.5797, 0.2136], ["O", 0.9862, 0.3492, 0.7381], ["O", 0.2607, 0.9203, 0.9625], ["O", 0.6901, 0.0278, 0.1725], ["O", 0.0101, 0.7677, 0.6691], ["O", 0.0588, 0.7014, 0.4754], ["O", 0.737, 0.68, 0.2249], ["Ta", 0.3281, 0.0395, 0.0458]]}, "run_times": ["r²SCAN and HSE06 on the channel's crystal in our DFT code (8 atoms): 85 s on 16 vCPUs (Intel Xeon).", "melt, quench and vibrations of the glass with PET-MAD, 6 runs (104 atoms): 1,718 to 2,191 s each on 4 vCPUs (AMD EPYC).", "r²SCAN relaxation of the glass in our DFT code, 6 runs (104 atoms): 182 to 539 s each on 16 vCPUs (AMD EPYC, Intel Xeon).", "levels of the glass in our DFT code, once with HSE06 and twice with dielectric-dependent PBE0, 6 runs (104 atoms): 229 to 577 s each on 16 vCPUs (AMD EPYC, Intel Xeon).", "melt and quench of the insulator on the channel with PET-MAD, 10 runs (230 atoms): 535 to 1,407 s each on 16 vCPUs (AMD EPYC, Intel Xeon).", "r²SCAN relaxation of the stack in our DFT code, 10 runs (230 atoms): 149 to 795 s each on 16 vCPUs (AMD EPYC, Intel Xeon)."]}